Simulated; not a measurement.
{"formula": "Na2PdO2", "space_group": "Immm", "property": "relaxed structure and formation energy", "method": {"name": "r²SCAN", "program": "dft", "known_error": "On oxides and halides in our tests, it missed measured formation enthalpies by 0.07 eV per atom and volumes by 1% on average. Its competing phases and elements may have used any of our builds. Put on one zero, their energies agreed within 0.13 meV per atom in nine of ten, but about one magnetic run in fifty ended in another state."}, "notes": ["A learned potential took the relaxation's first steps, and DFT finished it. No distortion of lower symmetry was looked for, except any that an order of spins or orbitals brings, so the crystal may be unstable against one.", "The hull is built from a list of measured and predicted phases of these elements, in the same method. Most of those were relaxed by a learned potential and then loosely by DFT, which in a few left the potential's cell as it was.", "In our tests the cohesive energies of 22 transition metals missed by 0.4 eV per atom on average, and a compound carries its elements' errors in proportion.", "The formation energy is relative to bcc Na, fcc Pd (ferromagnetic in r²SCAN, unlike the real metal; the moments lower that metal by about 10 meV per Pd atom) and O₂ molecules.", "Our list of phases has no other structure of this formula, so none was compared.", "In our tests on compounds of Rh, Ir, Pd, Pt or Au with oxygen or a halogen, the gap in r²SCAN was typically 30 to 50% narrower than HSE06's, which may itself be too wide."], "values": {"formation_energy_eV_per_atom": -1.236, "energy_above_hull_meV_per_atom": 0, "cohesive_energy_eV_per_atom": 3.62, "band_gap_eV": 1.58, "gap_is_direct": false, "least_direct_gap_eV": 2.17, "density_g_per_cm3": 4.55, "volume_Å3_per_atom": 13.45, "magnetic_order": "none", "dimensions_of_bonding": 3, "is_polar": false, "nearest_neighbours_Å": {"Pd–O": 2.04, "Na–O": 2.31}, "neighbours": {"Na": "4 O (2 at 2.31 and 2 at 2.32 Å) [NaO₄, with angles of 83, 97 and 161°]", "Pd": "4 O at 2.04 Å [PdO₄ square, angles 83 to 97°]", "O": "2 Pd at 2.04 Å (97° apart) and 4 Na (2 at 2.31 and 2 at 2.32 Å)"}, "shortest_distances_of_other_pairs_Å": {"Na–Na": 3.06, "Pd–Pd": 3.07, "Na–Pd": 3.08}, "lowest_mixture_of_other_formulas": [{"formula": "Na2PdO3", "space_group": "Fddd", "share_of_atoms": 0.6, "formation_energy_eV_per_atom": -1.252, "structure_is_by_analogy": true}, {"formula": "Na2O", "space_group": "Fm-3m", "share_of_atoms": 0.3, "formation_energy_eV_per_atom": -1.356, "structure_is_from": "the Materials Project"}, {"formula": "Pd", "share_of_atoms": 0.1}], "energy_above_that_mixture_meV_per_atom": -78}, "measured": ["Measured on Na2PdO2 (orthorhombic): density 4.6 g/cm³ (X-ray density, X-ray diffraction)."], "structure": {"cell": {"a": 3.071, "b": 4.549, "c": 9.63}, "sites": [["Na", "4i", 0, 0, 0.3201], ["Pd", "2a", 0, 0, 0], ["O", "4j", 0.5, 0, 0.14]], "relaxed_in": "r²SCAN", "before_relaxation": {"source": "a calculated one, made by putting other elements into a structure from the Materials Project or the Crystallography Open Database and relaxing it with the learned potential PET-OMat", "space_group": "Immm", "cell": {"a": 3.114, "b": 4.609, "c": 9.777}, "sites": [["Na", "4i", 0, 0, 0.3199], ["Pd", "2a", 0, 0, 0], ["O", "4j", 0.5, 0, 0.1387]]}}, "notes_on_the_results": {"notes": ["Through its 4 O, Na shares edges with 4 Na and 1 Pd, and corners with 4 Na (Na–O–Na 83 to 161°) and 6 Pd. Through its 4 O, Pd shares edges with 2 Na and 2 Pd, and corners with 12 Na.", "The relaxed crystal is itself among the listed phases, one built by analogy with a form of Na₂PtO₂.", "No moments survive from a start with parallel spins.", "The band gap is indirect, from the zone-boundary point k = (0, 0, 1) to a point near k = (0.29, 0, 1). The least direct gap lies at a point near k = (0.37, 0, 1). Here k is in the reciprocal axes of the conventional cell."]}, "run_times": {"relaxation_and_ground_state": ["r²SCAN single point, 2 runs (5 atoms): 5 s (512 k-points) and 6 s (135 k-points, spin-polarised) on 4 vCPUs.", "r²SCAN relaxation (5 atoms, 135 k-points, 6 steps): 6 s on 4 vCPUs (Intel Xeon).", "r²SCAN single point with band energies, 2 runs (5 atoms, 135 k-points): 4 s (bands at 25 k-points) and 7 s (bands at 163 k-points) on 4 vCPUs (AMD EPYC).", "Together these used 1.9 vCPU-minutes."]}}